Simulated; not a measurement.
{"step": "MoBr4* + SiI3* → MoBr3* + SiBrI3*", "face": "hexagonal MoSi₂(10-11)", "about": "Part of a network of reactions for the thermal atomic layer deposition of MoSi2 on itself. The slab was cut from the crystal at rev-vdW-DF2's lattice (a = 4.612, c = 6.600 Å), and is 6.8 Å thick, with its lowest 45% of atoms held and Si outermost. In rev-vdW-DF2 it had the lowest surface energy, by only 0.7%, of 24 endings of 6 low-index faces that aren't polar, each in its smallest cell, at chemical potentials midway between those of the film's equilibria with its two neighbouring solids. In rev-vdW-DF2's tests of this slab with Cl, CO and an adatom, a finer k-mesh than the energies' moved an energy of adsorption by up to 0.02 eV (1.5%), a wider cell (where the site was the same) by 0.02 eV (1.3%), and more held layers by 0.03 eV (2.0%), where the percentages are of those energies' mean size. The solid MoSi2 of a cycle's reactions is the usual form, against which this one's static energy is +0.028 eV an atom in rev-vdW-DF2. The film is taken to be this form of the crystal, though it may grow in another, or be amorphous.", "method": "Plane-wave PAW DFT in our DFT code. rev-vdW-DF2 made the structures and vibrations, from starts that learned potentials proposed, and r²SCAN+rVV10, optB88-vdW and RPBE are single points on those structures. optB88-vdW is close kin to rev-vdW-DF2, so their agreement shows little, and RPBE has no dispersion, so it binds large fragments too weakly. A star marks what is adsorbed. Each fragment is alone in its cell on a clean face, where a film that grows is crowded and rough. Energies are electronic, with no zero-point energy unless they say so. The slab is Mo18Si42, with its lowest 27 atoms held, in a cell of 1.07 nm² by 25 Å, with a dipole correction. Its k-mesh is 2×2 shifted for structures and 3×3 for energies, which are extrapolated from a Gaussian smearing of 0.2 eV. Each energy had a search for lower electronic states. rev-vdW-DF2's also tested for a magnet, and the other methods have spin only where it found one. Wavenumbers are with the slab held still, so by the reduced mass the stretch of a bond to one of its atoms is too low, by up to about half where that atom is much the lighter. Reactants and products are each at their lowest found, and apart, from runs that aren't among those timed here. For a metal complex that any cycle doses, a whole silane, H2, O2, O3 and N2O, that is only among the forms in which it lands from the gas. Atoms count as bonded within 1.22 times the sum of their covalent radii plus 0.1 Å, and hollows of different stacking aren't told apart.", "search": "The learned potential PET-MAD began 36 scans and 80 guesses with the bonds half made, and refined the lowest. Another learned potential climbed from 32 copies of the lowest tops. DFT tried 2 of the lowest paths, and a lower one may exist. Moves between sites and conformers are taken to be faster than the step. One calculator jumped between all these structures, which is the likely cause of any warning on its trajectory's energy.", "known_errors": ["Against 15 barriers of small molecules on Ru, Rh, Ir and NiAl, derived from measurements (three are those of functionals that match molecular beams, one of them RPBE), the mean absolute error was 0.41 eV (46% of the mean size) in rev-vdW-DF2, 0.50 (55%) in r²SCAN+rVV10, 0.35 (39%) in optB88-vdW and 0.16 (18%) in RPBE. On average rev-vdW-DF2 put the 7 from the gas 0.56 eV (77%) too low, the 5 splittings on the surface 0.29 eV (31%) too low and the 3 recombinations 0.28 eV (22%) too high. In rev-vdW-DF2, 29 differences between them of over 0.2 eV (0.87 on average) were 58% off, and 86% had the right sign. So rev-vdW-DF2 missed our pass mark (0.2 eV and 25%, with differences under 50% off and 85% right in sign). RPBE met it. Trends between faces are barely tested. No measured case had a halogen, a precursor or a large ligand, or was on Mo or a silicide.", "In all 26 whole reactions that were checked against tabulated enthalpies (of metal halides, carbonyls and RuO₄), all four methods put the way from the gaseous precursor to the film too far uphill, by a mean 1.6 to 1.9 eV a molecule (47% to 57% of the mean size). Their spread doesn't show this error, and how it's shared among the steps is unknown.", "A random 162 steps were searched again on PET-MAD alone, about three times as hard and from another seed. In rev-vdW-DF2 its top was over 0.1 eV lower (about 14% of a typical barrier) in 24, and that much higher in 11. Only 10 of the lower ones were converged saddles that lead to the products, and those were at most 0.5 eV lower.", "As a test of the program alone, VASP made r²SCAN+rVV10 single points on the same structures for 1099 steps of smaller fragments without spin. Its barriers differed from our DFT code's by a mean 0.004 eV (0.6% of their mean size), and by at most 0.03."], "outcome": "On the lowest proposed path DFT couldn't converge this step's saddle, so the barrier is only an estimate, which may be too high or too low. The top is no stationary point: DFT relaxed it with its reacting coordinates held where PET-MAD's path was highest, and with springs on any other bond within the adsorbate that was about to part. Its distances from the slab were held too, as a first relaxation slid away from that point or was otherwise unsound. ", "in_rev-vdW-DF2": {"apart": {"MoBr4*": "Mo to 1 Mo and 3 Si; Br to 1 Mo; Br to 2 Si (×2)", "SiI3*": "Si to 1 Mo and 2 Si; I to 1 Si; I to 1 Mo and 1 Si", "MoBr3*": "Mo to 2 Mo and 3 Si; Br to 1 Mo and 2 Si; Br to 1 Si", "SiBrI3*": "no bond to the slab"}, "at_the_top": {"bonds_to_the_slab_Å": {"Mo1–Si(s)": [2.34, 2.38, 2.43], "Mo1–Mo(s)": [2.86, 3.45], "Br2–Si(s)": [2.73], "Br3–Si(s)": [2.34, 2.88], "Br4–Si(s)": [2.46, 2.84], "Si7–Si(s)": [2.34], "I8–Si(s)": [2.6]}, "own_bonds_Å": {"Mo1–Br3": 3.04, "Mo1–Br4": 3.04, "Mo1–Br5": 2.51, "Br2–Si7": 2.27, "I6–Si7": 2.49, "Si7–I8": 3.01, "Si7–I9": 2.49}, "bader_charge_e": -1.57, "bader_charges_e": {"Mo1": 0.46, "Br2": -0.6, "Br3": -0.55, "Br4": -0.51, "Br5": -0.5, "I6": -0.36, "Si7": 1.21, "I8": -0.34, "I9": -0.38}, "work_function_eV": {"clean": 5.07, "with_it": 5.25}, "d_band_centre_of_the_bonded_atoms_when_clean_eV": -0.2, "largest_move_of_a_slab_atom_Å": 0.43, "wavenumbers_cm-1": "13i 17 22 34 40 42 46 51 57 57 70 72 75 87 91 96 118 127 137 143 165 174 219 273 337 360 379"}}, "notes": ["SiBrI3* is taken as it lands from the gas, with no full bond from its Si to the slab. A form with one may be much lower, and may be the one in which it lands on another face.", "Past the top further bonds part, to give MoBr* + SiBrI2* + 2 Br* + I*, so the path doesn't end at the equation's products, and any backward rate follows only from detailed balance."], "doubts": ["Some of these results are doubtful; see the notes after them."], "notes_on_the_results": {"doubts": ["MoBr4* moves an atom of the slab by 1.02 Å, so it doesn't simply lie on the face as that was cut.", "SiI3* moves an atom of the slab by 0.9 Å, so it doesn't simply lie on the face as that was cut.", "MoBr3* moves an atom of the slab by 1.16 Å, so it doesn't simply lie on the face as that was cut."]}, "run_times": ["a search for a fragment's poses with the learned potential PET-MAD (65 atoms): 690 s on 16 vCPUs (AMD EPYC).", "a search for a step's saddles with the learned potential PET-MAD (69 atoms): 2,751 s on 16 vCPUs (AMD EPYC).", "rev-vdW-DF2 search for a saddle and its ends in our DFT code, with the learned potential PET-MAD choosing the steps (69 atoms): 2,304 s on 16 vCPUs (AMD EPYC).", "rev-vdW-DF2 relaxation of a slab in our DFT code (60 atoms): 35 s on 16 vCPUs (Intel Xeon).", "rev-vdW-DF2 single point on a slab in our DFT code, with a search for lower electronic states, 3 runs (60 to 69 atoms): 21 to 159 s each on 16 vCPUs (AMD EPYC, Intel Xeon).", "r²SCAN+rVV10 single point on a slab in our DFT code, with a search for lower electronic states, 2 runs (60 to 69 atoms): 94 to 133 s each on 16 vCPUs (AMD EPYC, Intel Xeon).", "optB88-vdW single point on a slab in our DFT code, with a search for lower electronic states, 2 runs (60 to 69 atoms): 30 to 38 s each on 16 vCPUs (AMD EPYC, Intel Xeon).", "RPBE single point on a slab in our DFT code, with a search for lower electronic states, 2 runs (60 to 69 atoms): 33 to 41 s each on 16 vCPUs (AMD EPYC, Intel Xeon).", "searches for saddles and their ends with a learned potential, and not DFT (69 atoms): 13 s on one shared H100.", "rev-vdW-DF2 relaxation of a held top in our DFT code, with the learned potential PET-MAD choosing the steps (69 atoms): 183 s on 16 vCPUs (AMD EPYC).", "rev-vdW-DF2 force constants of an adsorbate by finite differences in our DFT code, 2 runs (69 atoms): 245 to 434 s each on 16 vCPUs (AMD EPYC, Intel Xeon)."]}